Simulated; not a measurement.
{"formula": "Ti12NbSn3", "space_group": "Pmmm", "property": "electric field gradients and quadrupole couplings", "method": {"name": "r²SCAN", "program": "dft", "known_error": "In our tests on 74 crystals, none a known magnet or with a U, 83 quadrupole couplings lay typically 10% from the measured ones, but small ones can be far off, and in four salts with nearly degenerate d orbitals Fe's Mössbauer splittings were mostly 1.6 to 3 times too large."}, "notes": ["The gradients are for atoms at rest. Vzz is the tensor's principal value of largest size. A coupling is the size of eQVzz/h, for the isotope's tabulated quadrupole moment Q (Stone, IAEA, INDC(NDS)-0833, 2021). A site's number counts its element's sites in the structure's order.", "Spin–orbit coupling is left out, which can move the gradients at and beside Sn. In our tests it moved some heavy elements' by next to nothing, and Bi's in Bi₂Se₃ by over half.", "The gradients are those of the magnetic state, whose order, uneven filling of the orbitals or slight distortion can give a site a gradient or an asymmetry that the structure's symmetry forbids. Where it makes a site's atoms differ, the largest is given. An NQR line leaves out the hyperfine field of that order, which would split it.", "The remaining notes are on the crystal's structure and ground state.", "r²SCAN can give a metal moments that are too large, or that the real one lacks, and can choose the wrong order."], "caution": "Some of these results are doubtful; see the notes after them.", "structure": {"cell": {"a": 5.246, "b": 5.28, "c": 10.382}, "sites": [["Ti", "2i", 0.2529, 0, 0], ["Ti", "2j", 0.2519, 0, 0.5], ["Ti", "2r", 0, 0.5, 0.1249], ["Ti", "2r", 0, 0.5, 0.3794], ["Ti", "4v", 0.5, 0.2498, 0.2411], ["Nb", "1f", 0.5, 0.5, 0], ["Sn", "1h", 0.5, 0.5, 0.5], ["Sn", "2q", 0, 0, 0.252]], "relaxed_in": "r²SCAN", "starting_structure": "a calculated one from the Alexandria database"}, "values": {"sites": {"Ti1": {"Vzz_1e21_V_per_m2": -3.29, "asymmetry": 0.18, "isotope": "49Ti", "quadrupole_coupling_size_MHz": 19.6, "highest_NQR_line_MHz": 4.19}, "Ti2": {"Vzz_1e21_V_per_m2": -0.38, "asymmetry": 0.99, "isotope": "49Ti", "quadrupole_coupling_size_MHz": 2.29, "highest_NQR_line_MHz": 0.439}, "Ti3": {"Vzz_1e21_V_per_m2": -3.19, "asymmetry": 0.31, "isotope": "49Ti", "quadrupole_coupling_size_MHz": 19.0, "highest_NQR_line_MHz": 4.04}, "Ti4": {"Vzz_1e21_V_per_m2": 1.68, "asymmetry": 0.21, "isotope": "49Ti", "quadrupole_coupling_size_MHz": 10.1, "highest_NQR_line_MHz": 2.14}, "Ti5": {"Vzz_1e21_V_per_m2": -1.3, "asymmetry": 0.26, "isotope": "49Ti", "quadrupole_coupling_size_MHz": 7.76, "highest_NQR_line_MHz": 1.65}, "Nb": {"Vzz_1e21_V_per_m2": 6.68, "asymmetry": 0.43, "Vzz_axis": "along c", "isotope": "93Nb", "quadrupole_coupling_size_MHz": 51.7, "highest_NQR_line_MHz": 8.49}, "Sn1": {"Vzz_1e21_V_per_m2": -3.06, "asymmetry": 0.55}, "Sn2": {"Vzz_1e21_V_per_m2": 2.07, "asymmetry": 0.75}}}, "ground_state": {"method": "r²SCAN", "program": "dft", "energy_above_hull_meV_per_atom": 30, "magnetic_order": "ferrimagnetic", "kind_of_order_is_decided_in_this_method": false}, "notes_on_the_results": {"notes": ["By Löwdin's projections, Nb's d orbitals hold 4.61 electrons, and dxy + dx²−y² − (dxz + dyz)/2 − dz² is −0.06, with z along the axis of Vzz. These counts move charge from anions to cations, so they compare only between sites with like neighbours, and to about 0.03 electron. A positive imbalance makes Vzz more positive, but uneven p orbitals, which aren't counted, often outweigh it.", "At Ti1, Ti2, Ti3, Ti4, Ti5, Sn1 and Sn2, a coarser mesh of k-points may change the gradient by up to a quarter, or by 0.04 × 10²¹ V/m² where it is small.", "Where the asymmetry is near 1, Vzz's sign and axis say little.", "The remaining notes are on the crystal's structure and ground state.", "The magnetic order is undecided, since the lowest states are too close to rank with confidence."]}, "run_times": {"this_property": ["r²SCAN single point with electric field gradients, 2 runs (16 atoms, spin-polarised): 46 s (294 k-points) and 92 s (648 k-points) on 16 vCPUs (AMD EPYC).", "r²SCAN single point (16 atoms, 320 k-points, spin-polarised): 56 s on 16 vCPUs (AMD EPYC).", "Together these used 52 vCPU-minutes."]}}